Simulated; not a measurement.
{"formula": "Cs3Sr(BO3)2", "space_group": "P-3m1", "property": "plasma frequency and Fermi velocity", "method": {"name": "r²SCAN", "program": "The DFT code and BoltzTraP2 26.3.1", "known_error": "In our tests on 28 metals, its plasma frequencies missed the measured ones by 13% in the median and were mostly too high, most of all in the magnets Fe and FeSn, at 1.7 and 2.6 times the measured."}, "notes": ["BoltzTraP2 interpolated the bands from 238 irreducible k-points. The sums over the Fermi surface are at 300 K, without spin–orbit coupling. The plasma frequency is Drude's, unscreened. All electrons are taken to have one mean free path λ, which isn't calculated. Correlations that make electrons heavier are left out.", "These are the figures of the magnetic order that is given, and can change much with that order.", "The remaining notes are on the crystal's structure and ground state.", "r²SCAN can give a metal moments that are too large, or that the real one lacks, and can choose the wrong order."], "caution": "Some of these results are doubtful; see the notes after them.", "structure": {"cell": {"a": 6.01, "c": 7.444}, "sites": [["Cs", "1a", 0, 0, 0], ["Cs", "2d", "1/3", "2/3", 0.2594], ["Sr", "1b", 0, 0, 0.5], ["B", "2d", "1/3", "2/3", 0.6955], ["O", "6i", 0.2009, 0.7991, 0.694]], "relaxed_in": "r²SCAN", "starting_structure": "a calculated one from the Alexandria database"}, "values": {"plasma_frequency_eV": 0.66, "rms_fermi_velocity_1e5_m_per_s": 0.81, "resistivity_times_mean_free_path_1e-16_ohm_m2": 93.0, "lowest_plasma_frequency_eV": 0.13, "highest_plasma_frequency_eV": 0.8, "resistivity_times_mean_free_path_along_best_axis_1e-16_ohm_m2": 63.0, "resistivity_times_mean_free_path_along_worst_axis_1e-16_ohm_m2": null, "spin_polarisation_of_current_percent": -100}, "ground_state": {"method": "r²SCAN", "program": "dft", "energy_above_hull_meV_per_atom": 42, "magnetic_order": "ferromagnetic", "kind_of_order_is_decided_in_this_method": false}, "notes_on_the_results": {"notes": ["The plasma frequency is 0.80 eV in the ab plane and 0.13 along c, with a root mean square of 0.66.", "The resistivity times λ is 63.0 × 10⁻¹⁶ Ω m² in the ab plane and 2000 along c, with a harmonic mean of 93.0. A product of over 999 isn't given as a value, since it is only rough, and the k-mesh's noise can make it far too low.", "The mean plasma frequency is 0.00 eV for the majority spin and 0.66 eV for the minority spin, which add in squares. In these sums the two spins have 0.00 and 0.49 states per eV and atom. With one relaxation time, the current's spin polarisation is 100%, in favour of the minority spin.", "A plasma frequency under 0.2 eV may be mostly the k-mesh's noise.", "The remaining notes are on the crystal's structure and ground state.", "The magnetic order is undecided, since a rougher run with opposed spins, which are slight within the atomic spheres, ended near or below parallel spins and wasn't followed up.", "The ground state's Fermi level lies about 0.1 eV above a gap of about 0.4 eV, with 1 electron between them for every 12 atoms, and about 0.2 eV below a gap of about 3.3 eV, with 1 hole between them for every 12 atoms. The crystal's carriers and moments are those of holes in its anions' p bands. A functional without exact exchange spreads such holes too far, and so can a hybrid on the same symmetric structure. A real crystal would probably trap them, on single anions or in bonds between two, and not be a magnetic metal."]}, "run_times": {"this_property": ["r²SCAN single point with band energies, 5 runs (12 atoms, 448 k-points, spin-polarised): from 13 s (bands at 55 k-points) to 37 s (bands at 320 k-points) on 16 vCPUs (Intel Xeon), summing to 2.1 min.", "BoltzTraP2, band interpolation and Boltzmann transport, 3 runs (12 atoms, 2 bands): from 3 s (55 irreducible k-points) to 3 s (238 irreducible k-points) on 4 vCPUs (AMD EPYC), summing to 9 s.", "Together these used 34 vCPU-minutes."]}}